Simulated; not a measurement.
{"formula": "YMg2Sb2", "space_group": "P-3m1", "property": "Bader charges", "method": {"name": "r²SCAN+rVV10, with Bader's analysis of the density", "program": "our DFT code", "known_error": "In our tests on over 100 crystals, our DFT code's and VASP's mean charges of an element differed by 0.01 e in the median, and by about 0.3 e at most, in perchlorates, where our DFT code's match a calculation with all the electrons."}, "notes": ["A Bader charge is not an oxidation state: in a salt it's usually smaller, and in an alloy it also counts how the atoms share the space.", "Our own script averages the atoms' charges, and gives any maximum of the density on a bond between two like atoms of a non-metal or metalloid to those atoms.", "Electrons between the atoms, as in an electride, count as an atom's unless the density has a maximum there.", "The values leave out spin–orbit coupling."], "structure": {"cell": {"a": 4.624, "c": 7.239}, "sites": [["Y", "1a", 0, 0, 0], ["Mg", "2d", "1/3", "2/3", 0.3587], ["Sb", "2d", "1/3", "2/3", 0.7588]], "relaxed_in": "r²SCAN+rVV10", "starting_structure": "a calculated one from the Alexandria database"}, "values": {"mean_charges_e": {"Y": 1.61, "Mg": 1.56, "Sb": -2.37}, "mean_basin_volumes_Å3": {"Y": 18.5, "Mg": 7.3, "Sb": 50.5}}, "ground_state": {"method": "r²SCAN+rVV10", "program": "our DFT code", "energy_above_hull_meV_per_atom": 68, "magnetic_order": "none"}, "run_times": {"this_property": ["Our DFT code, r²SCAN+rVV10 single point with Bader charges (5 atoms, 756 k-points): 15 s on 4 vCPUs (Intel Xeon)."]}}